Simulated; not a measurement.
{"formula": "LaTa3O9", "space_group": "Pnma", "property": "spin–orbit splittings at the band edges", "method": {"name": "r²SCAN with spin–orbit coupling", "program": "dft", "known_error": "In our tests on 11 semiconductors with no atom heavier than tellurium, r²SCAN's split-off energies were typically 5% under the measured ones (in Carrier and Wei, arXiv:cond-mat/0403409), while its gaps are usually too narrow, and its spin splittings have had only one test against measurement (Sakano et al., arXiv:1205.3005)."}, "notes": ["The bands, and so the gap, were made self-consistent with spin–orbit coupling, with no atom moved.", "The crystal has an inversion, which with time reversal keeps every level twofold, so no band's spins are split.", "The remaining notes are on the crystal's structure and ground state.", "In a wide-gap oxide of Ti, V, Nb, Ta, Mo or W, the gap in r²SCAN is typically 0 to 15% below the measured edge of absorption, by our tests."], "values": {"r²SCAN_gap_without_the_coupling_eV": 3.3, "r²SCAN_gap_with_the_coupling_eV": 3.27, "valence_top_at": "Γ", "conduction_bottom_at": "Γ", "valence_spin_splitting_meV": 0, "valence_spin_splitting_coefficient_α_eV_Å": 0, "conduction_spin_splitting_meV": 0, "conduction_spin_splitting_coefficient_α_eV_Å": 0}, "measured": ["Measured on LaTa3O9 (perovskite): band gap 3.87 eV."], "structure": {"cell": {"a": 6.589, "b": 7.685, "c": 12.528}, "sites": [["La", "4c", 0.0486, 0.25, 0.5231], ["Ta", "4a", 0, 0, 0], ["Ta", "8d", 0.2188, 0.0022, 0.2836], ["O", "4c", 0.1918, 0.25, 0.3186], ["O", "4c", 0.2938, 0.25, 0.7959], ["O", "4c", 0.4364, 0.25, 0.5204], ["O", "8d", 0.0271, 0.0327, 0.1565], ["O", "8d", 0.0899, 0.017, 0.6657], ["O", "8d", 0.2165, 0.5278, 0.4568]], "relaxed_in": "r²SCAN", "starting_structure": "a measured one from the Crystallography Open Database"}, "ground_state": {"method": "r²SCAN", "program": "dft", "energy_above_hull_meV_per_atom": 0, "magnetic_order": "none"}, "notes_on_the_results": {"notes": ["Without the coupling, neither edge is a threefold level that lies clear of the other bands, so no split-off energy is given."]}, "run_times": {"this_property": ["r²SCAN+SOC single point with band energies (52 atoms, 18 k-points, with a search for the band edges over many further k-points): 47 s on 16 vCPUs (AMD EPYC)."]}}